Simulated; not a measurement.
{"formula": "Ti2Pd2Cu2InGa", "space_group": "P-4m2", "property": "plasma frequency and Fermi velocity", "method": {"name": "r²SCAN", "program": "The DFT code and BoltzTraP2 26.3.1", "known_error": "In our tests on 28 metals, its plasma frequencies missed the measured ones by 13% in the median and were mostly too high, most of all in the magnets Fe and FeSn, at 1.7 and 2.6 times the measured."}, "notes": ["BoltzTraP2 interpolated the bands from 168 irreducible k-points. The sums over the Fermi surface are at 300 K, without spin–orbit coupling. The plasma frequency is Drude's, unscreened. All electrons are taken to have one mean free path λ, which isn't calculated. Correlations that make electrons heavier are left out."], "structure": {"cell": {"a": 4.344, "c": 6.33}, "sites": [["Ti", "1a", 0, 0, 0], ["Ti", "1c", 0.5, 0.5, 0.5], ["Pd", "2g", 0, 0.5, 0.2667], ["Cu", "2g", 0, 0.5, 0.7336], ["In", "1b", 0.5, 0.5, 0], ["Ga", "1d", 0, 0, 0.5]], "relaxed_in": "r²SCAN", "starting_structure": "a calculated one from the Open Quantum Materials Database"}, "values": {"plasma_frequency_eV": 3.13, "rms_fermi_velocity_1e5_m_per_s": 3.51, "resistivity_times_mean_free_path_1e-16_ohm_m2": 18.7, "lowest_plasma_frequency_eV": 2.89, "highest_plasma_frequency_eV": 3.24, "resistivity_times_mean_free_path_along_best_axis_1e-16_ohm_m2": 17.5, "resistivity_times_mean_free_path_along_worst_axis_1e-16_ohm_m2": 21.5}, "ground_state": {"method": "r²SCAN", "program": "dft", "energy_above_hull_meV_per_atom": 27, "magnetic_order": "none"}, "notes_on_the_results": {"notes": ["The plasma frequency is 3.24 eV in the ab plane and 2.89 along c, with a root mean square of 3.13. On their own k-mesh, these sums have 0.46 states per eV and atom at the Fermi level.", "The resistivity times λ is 17.5 × 10⁻¹⁶ Ω m² in the ab plane and 21.5 along c, with a harmonic mean of 18.7."]}, "run_times": {"this_property": ["r²SCAN single point with band energies, 2 runs (8 atoms, 392 k-points): 19 s (bands at 75 k-points) and 35 s (bands at 168 k-points) on 4 vCPUs (AMD EPYC).", "r²SCAN single point with band energies (8 atoms, 392 k-points, bands at 320 k-points): 19 s on 16 vCPUs (AMD EPYC).", "BoltzTraP2, band interpolation and Boltzmann transport, 2 runs (8 atoms): 3 s (5 bands, 75 irreducible k-points) and 3 s (6 bands, 168 irreducible k-points) on 4 vCPUs (AMD EPYC).", "Together these used 9.1 vCPU-minutes."]}}